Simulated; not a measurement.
{"formula": "MgC2S2O6F6", "space_group": "R-3", "property": "Seebeck coefficient against doping and temperature", "of": {"carriers": "electrons"}, "method": {"name": "Boltzmann equation at a constant relaxation time, on HSE06's bands with spin–orbit coupling, as our own script fitted them to its levels and r²SCAN's", "program": "The DFT code and BoltzTraP2 26.3.1", "known_error": "In our only tests with gaps over 1 eV in r²SCAN, on three oxides and TiCoSb, whose gaps reach 2.2 eV, it fell short of all 14 measured coefficients, typically by a third. Our checks add no k-points between the lines that a note describes, so a value can occasionally be off by several times what they show, above all where many bands cross near an edge, as in a supercell."}, "notes": ["Each mass is that of one parabolic band with as many electrons and the same conductivity or Seebeck coefficient.", "The values without an axis are for grains of all orientations side by side.", "While one sign of carrier conducts, the coefficient depends on how the relaxation time changes with energy, and not on its length. The second set of values has scattering in proportion to the density of states, which in doped crystals missed measurements by more, nearly always falling short, and sometimes had the wrong sign.", "The highest power factor is sought among the dopings of 10¹⁷ to 10²¹ per cm³ that give the coefficient the carriers' own sign, and leave the Fermi level within 0.5 eV of the gap.", "Doping only moves the Fermi level in the static crystal's bands, which is crude at 10²¹ per cm³. Phonon drag and polarons are left out, and whether the crystal can be so doped or so heated isn't calculated.", "The remaining notes are on the crystal's structure and ground state.", "The gap in r²SCAN+rVV10 is typically 20 to 30% too narrow, by our tests."], "values": {"net_doping_per_cm3": [1e+18, 1e+19, 1e+20, 1e+21], "seebeck_coefficient_microvolt_per_K": {"300 K": [-506, -310, -131, -32], "600 K": [-590, -392, -200, -61], "900 K": [-639, -441, -246, -89]}, "seebeck_coefficient_with_scattering_by_density_of_states_microvolt_per_K": {"300 K": [-460, -266, -98, -8], "600 K": [-549, -352, -165, -20], "900 K": [-596, -398, -205, -35]}, "seebeck_coefficient_by_axis_microvolt_per_K": {"a": {"300 K": [-508, -312, -134, -28], "600 K": [-592, -394, -202, -54], "900 K": [-638, -440, -245, -80]}, "c": {"300 K": [-491, -294, -106, -72], "600 K": [-566, -368, -178, -119], "900 K": [-642, -444, -258, -154]}}, "conductivity_over_relaxation_time_1e18_per_ohm_m_s": {"300 K": [0.028, 0.28, 2.7, 21], "600 K": [0.026, 0.26, 2.5, 21], "900 K": [0.024, 0.24, 2.4, 20]}, "conductivity_over_relaxation_time_by_axis_1e18_per_ohm_m_s": {"a": {"300 K": [0.037, 0.37, 3.6, 29], "600 K": [0.035, 0.35, 3.4, 28], "900 K": [0.033, 0.33, 3.2, 26]}, "c": {"300 K": [0.011, 0.1, 0.92, 6.0], "600 K": [0.0082, 0.082, 0.74, 6.7], "900 K": [0.0072, 0.072, 0.68, 7.3]}}, "fermi_level_above_the_conduction_band_bottom_eV": {"300 K": [-0.09, -0.03, 0.06, 0.32], "600 K": [-0.23, -0.11, 0.03, 0.31], "900 K": [-0.39, -0.21, -0.02, 0.29]}, "conductivity_mass_in_electron_masses": {"300 K": [1.0, 1.0, 1.0, 1.3], "600 K": [1.1, 1.1, 1.1, 1.4], "900 K": [1.2, 1.2, 1.2, 1.4]}, "seebeck_mass_in_electron_masses": {"300 K": [1.1, 1.1, 1.1, 1.1], "600 K": [1.1, 1.1, 1.0, 1.0], "900 K": [1.0, 1.0, 1.0, 1.0]}, "highest_power_factor_over_relaxation_time_1e10_W_per_m_K2_s": {"300 K": 4.7, "600 K": 11, "900 K": 18}, "doping_at_that_power_factor_per_cm3": {"300 K": 8e+19, "600 K": 2e+20, "900 K": 3e+20}, "seebeck_coefficient_at_that_power_factor_microvolt_per_K": {"300 K": -144, "600 K": -156, "900 K": -152}, "gap_of_these_bands_eV": 8.97}, "structure": {"cell": {"a": 4.942, "c": 30.427}, "sites": [["Mg", "3a", 0, 0, 0], ["C", "6c", 0, 0, 0.2211], ["S", "6c", 0, 0, 0.2817], ["O", "18f", 0.0301, 0.4039, 0.3734], ["F", "18f", 0.0294, 0.2671, 0.2066]], "relaxed_in": "r²SCAN+rVV10", "starting_structure": "a calculated one from the Materials Cloud three-dimensional crystals database, as copied in the data set Massive Atomic Diversity"}, "ground_state": {"method": "r²SCAN+rVV10", "program": "dft", "energy_above_hull_meV_per_atom": 144, "magnetic_order": "none"}, "notes_on_the_results": {"notes": ["The bands are r²SCAN's, corrected by a fit to HSE06's own levels at 35 k-points. Near the edges the fit misses a point that is left out of it by about 1 meV, on average.", "The bands have a gap of 8.97 eV, against a gap of 7.78 eV in r²SCAN with spin–orbit coupling.", "Within 0.3 eV of their bottom, the conduction bands have minima at Γ (one valley) and at the zone-boundary point k = (0, 0, 1.5) (one valley, 0.27 eV higher). Here k is in the reciprocal axes of the conventional cell. Valleys with a barrier of under 15 meV between them count as one. Where two bands cross, the interpolation can make the crossing look like a valley.", "The sums count the calculated bands' states within 1.2 eV of the band edges, with BoltzTraP2's limit on the Fermi function's argument (fd._FD_XMAX) set to 60. For the second set, our script finds the mean squared velocity at each energy in bins of 0.005 meV, on up to eight randomly shifted k-meshes.", "BoltzTraP2 interpolated the bands from 441 k-points that symmetry leaves distinct, and misses further points near the edges by about 1 meV. The crystal's lattice planes lie up to 10.1 Å apart, so each k-point near a band edge was put on a line of 16 across the zone, at right angles to those planes. As a check, the sums were repeated with lines of half as many, and with a Fourier series that is smoother from one line to the next, each time with other random shifts. That changes the given tables of Seebeck coefficients and conductivities by 1% or less, with a coefficient's size taken as at least 86 μV/K and at most 500."]}, "run_times": {"this_property": ["r²SCAN single point (17 atoms, 49 k-points): 7 s on 4 vCPUs (AMD EPYC).", "r²SCAN single point (17 atoms, 242 k-points): 6 s on 16 vCPUs (AMD EPYC).", "r²SCAN single point with band energies (17 atoms, 49 k-points, bands at 69 k-points): 6 s on 16 vCPUs (AMD EPYC).", "r²SCAN single point with band energies (17 atoms, 49 k-points, bands at 10 k-points): 8 s on 4 vCPUs (AMD EPYC).", "r²SCAN+SOC single point with band energies, 3 runs (17 atoms, 49 k-points): from 8 s (bands at 5 k-points) to 22 s (bands at 69 k-points) on 16 vCPUs (AMD EPYC), summing to 44 s.", "Gaussian-process model of a hybrid's correction to the bands, 3 runs: 1 s each on 4 vCPUs (Intel Xeon), summing to 3 s.", "HSE06+SOC single point with band energies, 2 runs (17 atoms, 25 k-points, light settings): 1.8 min (bands at 12 k-points) and 2.0 min (bands at 18 k-points) on 16 vCPUs (AMD EPYC).", "r²SCAN+SOC single point with band energies, 3 runs (17 atoms, 49 k-points): from 66 s (bands at 126 k-points) to 2.5 min (bands at 125 k-points) on 16 vCPUs (Intel Xeon), summing to 5.0 min.", "BoltzTraP2, band interpolation and Boltzmann transport, 3 runs (17 atoms, 13 bands): from 31 s to 39 s (both of those: 441 irreducible k-points) on 4 vCPUs (AMD EPYC), summing to 1.8 min.", "BoltzTraP2, band interpolation and search for valleys (17 atoms, 13 bands, 71 irreducible k-points): 2 s on 4 vCPUs (AMD EPYC).", "Together these used 2.7 vCPU-hours."]}}